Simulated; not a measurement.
{"formula": "K4MgNp3O12", "space_group": "Im-3m", "property": "effective masses", "method": {"name": "r²SCAN without spin–orbit coupling or phonons, as the bare bands' conductivity masses, averaged over each edge's carriers at 300 K", "program": "The DFT code and BoltzTraP2 26.3.1"}, "notes": ["The distance to the next band is the least at one k-point, among the states within 0.1 eV of the edge.", "The moments are held in their order, which a real crystal may have lost at 300 K. Another order, even of nearly the same energy, can halve or double a heavy mass.", "Values are capped at 50 mₑ. A heavier mass is only rough, and the interpolation's noise can make it far too light.", "The calculated cell is nearly 8 copies of a smaller one. That folds the bands, so the next band can be the same one, brought from another wavevector.", "In reality an actinide's 5f bands are much changed by spin–orbit coupling and by correlation, which are left out, so the figures for any edge that is made of them are only a rough guide.", "The remaining notes are on the crystal's structure and ground state.", "A partly filled 5f shell has several states in r²SCAN, and a calculation can end in one that is up to 0.1 eV per atom above the lowest, with another gap and another ranking of the magnetic orders.", "The ground state's moments on neptunium are the spins alone, without the orbital moments that spin–orbit coupling brings. The real moments on neptunium, and their order, may be quite different, or they may vanish.", "r²SCAN puts the filled 5f levels of neptunium too high and the empty ones too low, so the real gap may be much wider than r²SCAN's, as it was by 1.5 to 2 eV in our tests of three dioxides.", "With spin–orbit coupling a gap in r²SCAN is usually too narrow, so it needn't be nearer the real one than the gap without.", "r²SCAN can choose the wrong magnetic order, or give one to a crystal that really has none."], "caution": "Some of these results are doubtful; see the notes after them.", "values": {"electron_mass_mₑ": 2.5, "electron_density_of_states_mass_mₑ": 5.0, "effective_density_of_conduction_states_at_300_K_per_cm3": 2.8e+20, "distance_to_the_next_conduction_band_of_its_spin_eV": 0.0, "hole_mass_mₑ": "over 50", "hole_density_of_states_mass_mₑ": "over 50", "distance_to_the_next_valence_band_of_its_spin_eV": 0.0}, "structure": {"cell": {"a": 8.399}, "sites": [["K", "8c", 0.25, 0.25, 0.25], ["Mg", "2a", 0, 0, 0], ["Np", "6b", 0, 0.5, 0.5], ["O", "12d", 0.25, 0, 0.5], ["O", "12e", 0.2663, 0, 0]], "relaxed_in": "r²SCAN", "starting_structure": "a calculated one from the Alexandria database"}, "ground_state": {"method": "r²SCAN", "program": "dft", "energy_above_hull_meV_per_atom": 12, "magnetic_order": "antiferromagnetic"}, "notes_on_the_results": {"notes": ["Three bands of one spin meet at the conduction bottom, to within 5 meV.", "Holes: 6800 mₑ in all directions. Their density-of-states mass, with all bands and valleys, is 51 mₑ. Two bands of one spin meet at the edge, to within 5 meV.", "The gap of these bands, 1.72 eV, is well under HSE06's, 3.67, so their edges may be other states than the real ones, or have other shapes.", "The remaining notes are on the crystal's structure and ground state.", "The ground state's band edges weren't searched for again with spin–orbit coupling, so its gap with that may be too wide."], "on_the_method": {"known_error": "We have no test on magnets or on bands as narrow as its holes', whose masses depend strongly on the functional, and whose real carriers often hop as small polarons."}}, "run_times": {"this_property": ["r²SCAN single point with band energies, 8 runs (40 atoms, 108 k-points, spin-polarised): from 15 s (bands at 1 k-point) to 4.3 min (bands at 160 k-points) on 16 vCPUs, summing to 16 min.", "BoltzTraP2, band interpolation and Boltzmann transport (40 atoms, 24 bands, 60 irreducible k-points): 5 s on 4 vCPUs (Intel Xeon).", "Together these used 4.3 vCPU-hours."]}}